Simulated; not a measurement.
{"formula": "LiAg3Ru2O6", "space_group": "C2/m", "property": "a calculation that gave no result", "of": {"calculation": "a sum over the Fermi surface"}, "method": {"name": "a sum over the Fermi surface, for the crystal as relaxed in r²SCAN", "program": "dft"}, "notes": ["The remaining notes are on the crystal's structure and ground state.", "Without a U, r²SCAN can turn an insulating oxide or halide with moments into a metal.", "r²SCAN can give a metal moments that are too large, or that the real one lacks, and can choose the wrong order."], "caution": "The crystal's structure or ground state is in some doubt; see the notes after the results.", "structure": {"cell": {"a": 5.174, "b": 8.957, "c": 6.569, "beta": 105.13}, "sites": [["Li", "2a", 0, 0, 0], ["Ag", "2d", 0, 0.5, 0.5], ["Ag", "4h", 0, 0.1682, 0.5], ["Ru", "4g", 0, 0.3331, 0], ["O", "4i", 0.4059, 0, 0.1684], ["O", "8j", 0.1187, 0.1742, 0.8318]], "relaxed_in": "r²SCAN", "starting_structure": "a measured one from the Crystallography Open Database"}, "ground_state": {"method": "r²SCAN", "program": "dft", "energy_above_hull_meV_per_atom": 0, "magnetic_order": "ferromagnetic", "kind_of_order_is_decided_in_this_method": false}, "notes_on_the_results": {"notes": ["The sums over the Fermi surface didn't settle. Its pockets are too small for the densest k-meshes that were used.", "The remaining notes are on the crystal's structure and ground state.", "The magnetic order is undecided, since the lowest states are too close to rank with confidence.", "The ground state leaves out spin–orbit coupling, which is strong on Ru, and can change or remove the moments, and with them the order and any gap."]}, "run_times": {"this_calculation": ["r²SCAN single point with band energies, 23 runs (12 atoms, 720 k-points, spin-polarised): from 27 s (bands at 160 k-points) to 83 s (bands at 610 k-points) on 16 vCPUs (AMD EPYC), summing to 22 min.", "BoltzTraP2, band interpolation and Boltzmann transport, 4 runs (12 atoms, 5 bands): from 4 s (160 irreducible k-points) to 42 s (2,938 irreducible k-points) on 4 vCPUs (AMD EPYC), summing to 58 s.", "BoltzTraP2, band interpolation and Boltzmann transport (12 atoms, 5 bands, 8,541 irreducible k-points): 3.1 min on 32 vCPUs (AMD EPYC).", "Together these used 7.6 vCPU-hours."]}}